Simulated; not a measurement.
{"formula": "LaNiZnGa2", "space_group": "Imm2", "property": "orbital make-up of the electronic states", "method": {"name": "r²SCAN, with Löwdin's projections of the states", "program": "our DFT code", "known_error": "In our tests on 61 crystals, our DFT code and VASP agreed within 0.05 eV on a centre and 1 point on a share nine times in ten, but another choice of orbitals often changes a share by 10 to 60% of itself, and typically moves a centre by 0.1 eV, or by 0.3 for an early metal's d and 0.7 for a metal's p."}, "notes": ["Our DFT code projects the states on free atoms' orbitals, made orthogonal by Löwdin's method, and our own script averages over energy, so counts and shares are approximate.", "A shell's centre is the mean energy of the middle 80% of its filled states, over all its element's atoms, and its marks are the means around their 10% and 90% points. Its count includes its share of the bonds, so a formally empty shell has one too.", "In our tests against measurement (in arXiv:1505.05245 and arXiv:2007.11150), r²SCAN put the d states of Zn and Cd 1.6 to 3.2 eV too high.", "Energies are from the Fermi level, and states are counted down to −12 eV, or −17 for La 5d, Zn 3d, Ga 4s and Ga 4p. A shell may have gaps between its marks, so its centre is a mean and needn't be a level. Weight in a distant band can pull a mark far out, and the centre too.", "Densities of states are of both spins, and are converged to about 5%, except beside narrow peaks and in dips. Those at the Fermi level are averaged over about 0.1 eV, so beside a steep edge they take in its tail.", "The rest of the states lies in shells that aren't named, such as most elements' outer s, or in no orbital, as between the atoms. Most metals' empty p shells aren't projected on, so their neighbours' counts and shares take in part of that weight.", "The d shell of La is wide enough to take in part of the neighbours' states, so its weight in the filled states and at the Fermi level can be too high.", "The f shell of La is empty in the free atom, so its count is mixed in from other states, and its weight in the filled states and at the Fermi level depends much on the projection."], "structure": {"cell": {"a": 4.256, "b": 4.256, "c": 10.257}, "sites": [["La", "2a", 0, 0, 0], ["Ni", "2a", 0, 0, 0.3742], ["Zn", "2b", 0, 0.5, 0.2548], ["Ga", "2a", 0, 0, 0.6044], ["Ga", "2b", 0, 0.5, 0.7592]], "relaxed_in": "r²SCAN", "starting_structure": "a calculated one from the Alexandria database"}, "values": {"filled_shells": {"La 5d": {"electrons_per_atom": 2.3, "centre_eV": -2.33, "lower_mark_eV": -6.6, "upper_mark_eV": -0.3}, "La 4f": {"electrons_per_atom": 0.2, "centre_eV": -1.54, "lower_mark_eV": -4.5, "upper_mark_eV": -0.2}, "Ni 3d": {"electrons_per_atom": 8.9, "centre_eV": -1.64, "lower_mark_eV": -2.6, "upper_mark_eV": -0.8}, "Zn 3d": {"electrons_per_atom": 9.9, "centre_eV": -7.23, "lower_mark_eV": -7.4, "upper_mark_eV": -7.0}, "Ga 4s": {"electrons_per_atom": 1.2, "centre_eV": -6.35, "lower_mark_eV": -8.8, "upper_mark_eV": -2.6}, "Ga 4p": {"electrons_per_atom": 2.4, "centre_eV": -2.75, "lower_mark_eV": -7.1, "upper_mark_eV": -0.5}}, "states_at_the_fermi_level_per_eV_per_atom": 0.55, "mean_states_per_eV_per_atom_in_ranges_from_the_fermi_level": {"−1.5 to 0 eV": 0.92, "−0.3 to 0 eV": 0.58, "0 to 0.3 eV": 0.54, "0 to 1.5 eV": 0.37}, "shares_at_the_fermi_level_percent": {"La 5d": 30, "Ga 4p": 28, "Ni 3d": 23, "La 4f": 3, "Ga 4s": 3, "Zn 3d": 1, "the rest": 12}, "states_at_the_fermi_level_per_eV_per_atom_of_its_element": {"La 5d": 0.83, "La 4f": 0.092, "Ni 3d": 0.64, "Zn 3d": 0.014, "Ga 4s": 0.041, "Ga 4p": 0.39}}, "ground_state": {"method": "r²SCAN", "program": "our DFT code", "energy_above_hull_meV_per_atom": 47, "magnetic_order": "none"}, "notes_on_the_results": {"notes": ["Within 1.5 eV of the Fermi level the density of states, per eV and atom and averaged over about 0.1 eV, is highest (1.82) at −1.40 eV. It stays above half of that from −2.38 to −1.02 eV, which reaches beyond those 1.5 eV. Within 1.5 eV of the Fermi level it is lowest (0.24) at +1.15 eV."]}, "run_times": {"this_property": ["Our DFT code, r²SCAN single point with density of states (5 atoms, 9×9×9 k-mesh, 17×17×17 k-mesh for the density of states): 29 s on 16 vCPUs (AMD EPYC)."]}}